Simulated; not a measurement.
{"formula": "KNaOsBr6", "space_group": "P-31c", "property": "altermagnetism and spin splitting", "method": {"name": "r²SCAN+rVV10", "program": "dft", "known_error": "Its classing of a given order agreed with a second analysis for all 137 antiferromagnets in our tests, so it is as sure as the calculated order and structure."}, "notes": ["These values belong to the calculated collinear order, which may well not be the real one, and another order would have others.", "The values leave out spin–orbit coupling.", "The remaining notes are on the crystal's structure and ground state.", "Without a U, the gap in r²SCAN+rVV10 of a compound with moments on an open d shell can be several times too narrow.", "The magnetic orders were compared without spin–orbit coupling, which is strong on Os, and can change which is lowest.", "r²SCAN+rVV10 can choose the wrong magnetic order, or give one to a crystal that really has none."], "caution": "The crystal's structure or ground state is in some doubt; see the notes after the results.", "values": {"is_altermagnet": false, "largest_spin_moment_within_a_sphere_μB": 1.27}, "structure": {"cell": {"a": 7.178, "c": 12.91}, "sites": [["K", "2b", 0, 0, 0], ["Na", "2c", "1/3", "2/3", 0.25], ["Os", "2d", "2/3", "1/3", 0.25], ["Br", "12i", 0.0446, 0.391, 0.6375]], "relaxed_in": "r²SCAN+rVV10", "starting_structure": "a calculated one from the Alexandria database"}, "ground_state": {"method": "r²SCAN+rVV10", "program": "dft", "energy_above_hull_meV_per_atom": 64, "magnetic_order": "antiferromagnetic"}, "notes_on_the_results": {"notes": ["In the calculated order, spins are opposed in 2/3 of the Os–Os pairs at 7.18 Å and in half at 7.67 Å. The real crystal's pattern can be another.", "It isn't an altermagnet, since a translation takes one spin's atoms to the other's, which makes the two spins' bands the same at every k-point. None of the orders that were searched is one.", "The remaining notes are on the crystal's structure and ground state.", "In its magnetic order, a distortion strains the crystal by up to 0.6% and shifts atoms by up to 0.05 Å, which is averaged out in the structure that is given.", "By the formula's charges, its Os has four 5d electrons, and in an octahedron spin–orbit coupling usually leaves such an ion with no moment (J = 0). So the real crystal may well have no moments on Os, and no order of them. In our tests K₂OsBr₆ and Ba₂YIrO₆ kept their moments even with the coupling, though both are really non-magnetic (Warzanowski et al., doi:10.1103/PhysRevB.108.125120, 2023; and Hammerath et al., arXiv:1707.06027, 2017)."]}}